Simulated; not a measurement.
{"material": "amorphous SiO₂/largely crystalline HfO₂ with an oxide layer of 50% In and 50% U", "family": "dipole layers between amorphous silica and largely crystalline hafnia", "design": {"dopant": "U", "codopant": "In", "share": 50}, "added_cations_1e14_per_cm2": {"In": 3.63, "U": 3.63}, "method": "Learned potentials made this structure. NEP89 quenched the two films, and PET-MAD relaxed them, and then, with every mass set to 25 u, melted the middle of the stack at 5000 K, held it at 3200 K for 4.5 ps, cooled it to 1400 K in 9 ps and then to 100 K, and relaxed it. r²SCAN at 500 eV (PAW, Γ point, dipole correction) then relaxed it for up to 12 steps, towards 0.12 eV/Å. Atoms tagged 0 stayed where the potentials put them, and those tagged 2 moved as one body. The undoped stacks' and crystalline oxides' values were calculated beforehand in the DFT code, with the same PAW files. A threshold shift is the vacuum step of a blank, which is the same stack with a layer of HfO₂, less this stack's.", "check_against_measurements": "This method missed its check: for six elements, differences between mean shifts were 0.32 V off, where 0.25 was allowed and predicting no change gives 0.44. That supports a large change's direction, and not its size. The other quantities are unchecked. No measured shift was compared for In. No measured shift was compared for U.", "limits": "There is no silicon channel, gate metal or fixed charge, and the layer was put at the interface by hand. The potentials have no explicit long-range electrostatics. PET-MAD's energies favour large dipoles more than r²SCAN's do, so it probably exaggerates differences between layers. The slab's free faces can set its gap. The melt's height is fixed by an assumed volume for each oxide, which the added thickness mostly repeats.", "note": "This is one small glass. Its step scatters from glass to glass by 0.6 to 1.2 V, depending on the layer, so only the mean of many is a prediction. A state's shares are as the DFT code divides it among the atoms, and another division would give other shares.", "zero_of_the_shifts": "The blank only adds HfO₂ to HfO₂, which should shift nothing, yet its vacuum step lies 0.26 ± 0.05 V from that of the stack with no layer, for an unknown cause. So the zero of these shifts is unsure by about that much, and those from the blank were mostly more negative than the measured ones. This layer's mean shift is negative from the blank and positive from the stack with no layer, so the calculation doesn't show which way it moves a threshold.", "threshold_shift_of_all_cells_V": {"mean": -0.14, "standard_error": 0.062, "cells": 125, "mean_from_the_stack_with_no_layer": 0.115}, "r2SCAN": {"vacuum_step_hafnia_less_silica_eV": -1.065, "slab_gap_eV": 0.697, "highest_filled_state_shares": {"O": 0.96, "Si": 0.0, "Hf": 0.04, "In": 0.0, "U": 0.0}, "lowest_empty_state_shares": {"O": 0.09, "Si": 0.0, "Hf": 0.0, "In": 0.0, "U": 0.91}, "threshold_shift_V": -0.775, "largest_force_left_eV_per_angstrom": 0.212, "dopants": {"In": {"effective_coordination_number": 4.56, "oxygen_bond_angstrom": 2.108, "share_of_its_oxygens_on_Si": 0.32, "share_of_its_oxygens_on_Hf": 0.79}, "U": {"effective_coordination_number": 4.6, "oxygen_bond_angstrom": 2.024, "share_of_its_oxygens_on_Si": 0.19, "share_of_its_oxygens_on_Hf": 0.71}}, "Si_O_Si_bridges": 39, "oxygens_on_one_Si": 18, "O_O_bonds": 0}, "structure_from_the_learned_potentials": {"cell_angstrom": [10.5, 10.5, 30.0], "elements": "O Si O Si O O Si Si O Si O Si O O O O Si O O O O Si Si O O O Si O O O O O Si O O O O Si O O O O Si O O Si Si Si O O O Si O O Si O O O O O O Si Si O O O O O Si Si Si Si O Hf O O Hf O O O Hf Hf O O O Hf O Hf O Hf O O Hf O O O O Hf O O O O O Hf Hf O O Hf Hf O O Hf Hf O Hf O O Hf O O O O O O O O Hf O Hf O Hf O O O O O O Hf O O O Hf Hf Hf O O O O In In O O O O O O O O U U U O In O O In O O U O", "tags": "00111000011111000101011110011001010101110110101111110011011000000000001111222222211212111121222212111111212122222222212111122221112212121111211111111111111111111111111111", "positions_angstrom": [[10.264, 2.8, 5.492], [2.263, 7.018, 7.036], [7.446, 7.742, 18.624], [6.883, 9.732, 12.255], [4.908, 6.432, 13.432], [3.798, 2.827, 8.281], [10.419, 5.594, 7.532], [8.931, 3.667, 6.0], [3.517, 6.931, 6.033], [6.404, 6.429, 14.06], [6.75, 10.441, 10.794], [4.024, 2.879, 9.9], [9.822, 6.077, 13.052], [3.431, 10.15, 13.375], [2.628, 7.058, 8.616], [5.298, 7.05, 7.857], [6.586, 6.3, 8.449], [8.495, 9.636, 12.591], [7.691, 7.498, 8.514], [8.984, 6.54, 10.66], [1.378, 5.684, 6.853], [9.772, 0.168, 12.5], [5.811, 7.598, 18.697], [9.104, 2.388, 9.915], [0.28, 0.001, 11.202], [4.754, 1.205, 6.34], [3.985, 2.627, 6.677], [5.016, 1.658, 10.146], [1.341, 2.553, 15.553], [5.816, 10.239, 8.31], [1.142, 0.468, 6.122], [8.769, 3.336, 16.17], [9.658, 3.0, 8.562], [6.777, 9.373, 16.677], [2.437, 2.69, 6.128], [4.611, 4.172, 10.703], [10.167, 6.987, 8.308], [8.662, 5.71, 11.995], [3.673, 6.98, 11.005], [0.329, 3.429, 11.651], [7.506, 3.908, 5.214], [1.37, 8.2, 10.553], [5.406, 0.092, 9.878], [3.308, 9.922, 7.432], [9.069, 1.641, 12.412], [5.055, 7.336, 6.27], [0.475, 9.46, 9.974], [9.038, 7.488, 9.358], [6.454, 5.874, 9.963], [6.118, 0.106, 13.434], [9.447, 8.974, 9.75], [1.782, 4.043, 11.41], [1.452, 8.335, 6.528], [1.031, 9.946, 8.528], [2.27, 6.907, 10.161], [4.152, 9.705, 10.295], [5.306, 8.948, 6.046], [2.538, 2.866, 10.588], [8.409, 4.138, 11.72], [5.923, 6.235, 5.404], [10.247, 4.506, 8.714], [1.723, 9.815, 7.107], [6.281, 4.722, 5.975], [6.855, 5.044, 7.465], [4.933, 3.802, 6.047], [8.547, 2.899, 7.383], [9.44, 5.187, 6.31], [0.447, 2.175, 7.977], [0.943, 2.064, 6.407], [4.836, 10.209, 7.004], [4.642, 0.448, 14.076], [9.35, 2.872, 11.437], [9.504, 4.164, 18.778], [0.478, 0.705, 15.682], [0.716, 6.083, 24.722], [0.711, 8.525, 24.784], [9.466, 2.137, 24.361], [2.462, 6.132, 22.764], [4.212, 6.082, 24.721], [2.463, 0.885, 22.78], [2.462, 7.378, 24.353], [6.215, 0.982, 20.627], [10.47, 1.837, 20.063], [9.462, 8.857, 22.971], [6.398, 5.139, 15.03], [5.965, 2.137, 24.362], [4.335, 0.074, 21.019], [5.778, 4.924, 20.364], [8.025, 2.026, 21.025], [0.791, 8.421, 18.14], [5.96, 6.136, 22.763], [7.286, 7.582, 14.762], [0.715, 4.719, 23.246], [2.463, 3.603, 22.964], [7.714, 8.525, 24.786], [0.714, 3.281, 24.78], [7.654, 9.906, 21.128], [9.463, 7.381, 24.354], [2.78, 5.652, 15.254], [2.491, 7.561, 17.339], [5.489, 6.845, 20.064], [5.07, 6.944, 17.375], [4.1, 0.849, 17.991], [4.605, 2.764, 18.104], [4.213, 9.971, 23.262], [2.774, 2.291, 19.618], [9.466, 6.133, 22.767], [0.163, 3.644, 17.016], [7.714, 9.973, 23.264], [5.965, 3.607, 22.967], [7.715, 0.839, 24.739], [2.464, 2.134, 24.362], [0.713, 9.971, 23.263], [9.467, 3.603, 22.962], [7.717, 4.719, 23.243], [0.717, 0.838, 24.738], [4.211, 8.523, 24.782], [9.409, 3.491, 20.694], [4.215, 0.837, 24.737], [0.684, 10.108, 21.113], [4.036, 4.635, 21.236], [7.543, 0.697, 18.974], [4.185, 4.687, 18.821], [5.964, 8.861, 22.974], [7.717, 3.282, 24.777], [5.964, 0.889, 22.78], [5.963, 7.379, 24.353], [0.2, 0.129, 13.811], [7.25, 4.496, 16.631], [6.359, 2.641, 17.097], [4.213, 4.719, 23.245], [2.462, 8.858, 22.971], [4.411, 2.027, 14.086], [9.464, 0.884, 22.781], [6.806, 4.974, 18.552], [7.712, 6.084, 24.717], [7.876, 4.905, 20.916], [2.486, 0.564, 20.515], [0.626, 4.446, 21.112], [9.732, 9.646, 18.509], [4.213, 3.28, 24.778], [8.629, 6.065, 18.983], [5.266, 5.83, 11.48], [3.402, 5.683, 17.189], [3.955, 3.78, 16.488], [10.299, 1.707, 17.382], [5.626, 2.725, 19.912], [0.235, 5.05, 15.402], [3.068, 3.412, 14.622], [8.08, 1.443, 17.096], [1.797, 9.979, 16.502], [1.66, 5.464, 10.589], [10.374, 7.014, 19.117], [2.268, 9.596, 19.064], [7.169, 6.006, 12.619], [10.227, 8.042, 16.257], [6.065, 8.339, 12.141], [4.566, 10.262, 15.617], [9.3, 0.256, 20.277], [8.327, 8.499, 16.42], [3.728, 9.524, 17.308], [1.912, 7.54, 13.266], [3.969, 8.76, 12.082], [5.125, 9.087, 18.756], [2.297, 4.44, 12.92], [2.362, 4.288, 20.063], [8.536, 6.091, 16.976], [1.677, 4.721, 17.984], [1.082, 6.238, 14.215], [8.987, 0.041, 15.876]]}, "structure_after_r2SCAN": {"cell_angstrom": [10.5, 10.5, 30.0], "elements": "O Si O Si O O Si Si O Si O Si O O O O Si O O O O Si Si O O O Si O O O O O Si O O O O Si O O O O Si O O Si Si Si O O O Si O O Si O O O O O O Si Si O O O O O Si Si Si Si O Hf O O Hf O O O Hf Hf O O O Hf O Hf O Hf O O Hf O O O O Hf O O O O O Hf Hf O O Hf Hf O O Hf Hf O Hf O O Hf O O O O O O O O Hf O Hf O Hf O O O O O O Hf O O O Hf Hf Hf O O O O In In O O O O O O O O U U U O In O O In O O U O", "tags": "00111000011111000101011110011001010101110110101111110011011000000000001111222222211212111121222212111111212122222222212111122221112212121111211111111111111111111111111111", "positions_angstrom": [[10.264, 2.8, 5.492], [2.263, 7.018, 7.036], [7.585, 7.167, 18.57], [6.829, 9.55, 12.151], [5.119, 6.007, 13.507], [3.798, 2.827, 8.281], [10.419, 5.594, 7.532], [8.931, 3.667, 6.0], [3.517, 6.931, 6.033], [6.631, 5.981, 14.069], [6.707, 10.41, 10.788], [4.149, 3.004, 9.872], [10.006, 5.937, 13.041], [3.355, 10.064, 13.387], [2.628, 7.058, 8.616], [5.298, 7.05, 7.857], [6.586, 6.3, 8.449], [8.448, 9.498, 12.48], [7.691, 7.498, 8.514], [9.108, 6.515, 10.65], [1.378, 5.684, 6.853], [9.727, 0.053, 12.452], [5.955, 7.175, 18.786], [9.113, 2.364, 9.911], [0.28, -0.043, 11.182], [4.754, 1.205, 6.34], [3.985, 2.627, 6.677], [5.311, 1.895, 10.055], [1.588, 2.132, 15.568], [5.816, 10.239, 8.31], [1.142, 0.468, 6.122], [8.852, 2.734, 16.208], [9.658, 3.0, 8.562], [7.05, 9.073, 16.764], [2.437, 2.69, 6.128], [4.574, 4.394, 10.608], [10.167, 6.987, 8.308], [8.822, 5.663, 11.974], [3.634, 7.052, 11.023], [0.437, 3.268, 11.605], [7.506, 3.908, 5.214], [1.387, 8.174, 10.571], [5.455, 0.284, 9.825], [3.308, 9.922, 7.432], [9.079, 1.552, 12.398], [5.055, 7.336, 6.27], [0.468, 9.429, 9.95], [9.039, 7.468, 9.352], [6.558, 5.85, 9.966], [6.075, -0.22, 13.416], [9.441, 8.956, 9.738], [1.892, 3.92, 11.447], [1.452, 8.335, 6.528], [1.031, 9.946, 8.528], [2.256, 6.835, 10.163], [4.049, 10.136, 10.234], [5.306, 8.948, 6.046], [2.724, 2.778, 10.655], [8.535, 4.091, 11.758], [5.923, 6.235, 5.404], [10.247, 4.506, 8.714], [1.723, 9.815, 7.107], [6.281, 4.722, 5.975], [6.855, 5.044, 7.465], [4.933, 3.802, 6.047], [8.547, 2.899, 7.383], [9.44, 5.187, 6.31], [0.447, 2.175, 7.977], [0.943, 2.064, 6.407], [4.836, 10.209, 7.004], [4.667, -0.006, 14.221], [9.422, 2.792, 11.438], [9.651, 3.51, 18.788], [0.746, 0.247, 15.605], [0.815, 5.262, 24.719], [0.81, 7.704, 24.781], [9.565, 1.316, 24.358], [2.561, 5.311, 22.761], [4.311, 5.261, 24.718], [2.562, 0.064, 22.777], [2.561, 6.557, 24.35], [6.291, 0.262, 20.612], [10.547, 1.098, 20.04], [9.561, 8.036, 22.968], [6.869, 4.562, 14.754], [6.064, 1.316, 24.358], [4.411, -0.602, 21.018], [5.878, 4.333, 20.36], [8.119, 1.296, 21.096], [0.881, 7.776, 18.181], [6.059, 5.315, 22.76], [7.321, 7.144, 14.965], [0.814, 3.898, 23.243], [2.562, 2.782, 22.961], [7.813, 7.704, 24.783], [0.812, 2.46, 24.777], [7.733, 9.14, 21.101], [9.562, 6.56, 24.351], [2.866, 5.088, 15.385], [2.575, 7.004, 17.321], [5.666, 6.282, 20.084], [5.111, 6.61, 17.479], [4.114, 0.326, 17.633], [4.805, 2.18, 18.028], [4.312, 9.15, 23.259], [2.917, 1.573, 19.626], [9.565, 5.312, 22.764], [0.281, 3.133, 16.959], [7.813, 9.152, 23.261], [6.064, 2.786, 22.964], [7.814, 0.018, 24.736], [2.563, 1.314, 24.359], [0.812, 9.15, 23.26], [9.566, 2.782, 22.959], [7.816, 3.898, 23.24], [0.816, 0.017, 24.735], [4.31, 7.702, 24.779], [9.492, 2.796, 20.675], [4.314, 0.016, 24.734], [0.769, 9.327, 21.081], [4.186, 3.864, 21.234], [7.755, 0.066, 19.021], [4.276, 4.072, 18.869], [6.063, 8.04, 22.971], [7.816, 2.461, 24.774], [6.063, 0.068, 22.777], [6.062, 6.558, 24.35], [0.174, -0.067, 13.745], [7.237, 3.83, 16.521], [6.55, 1.894, 17.102], [4.312, 3.898, 23.242], [2.561, 8.036, 22.968], [4.522, 1.508, 14.701], [9.563, 0.063, 22.778], [6.85, 4.326, 18.495], [7.81, 5.263, 24.714], [7.944, 4.146, 20.893], [2.571, -0.1, 20.564], [0.741, 3.65, 21.109], [9.83, 9.024, 18.436], [4.312, 2.459, 24.775], [8.695, 5.362, 18.902], [5.348, 6.039, 11.479], [3.577, 5.162, 17.279], [4.635, 3.571, 16.448], [10.528, 1.166, 17.295], [5.741, 1.991, 19.823], [0.274, 4.535, 15.334], [3.293, 3.11, 14.672], [8.337, 0.821, 17.135], [1.965, 9.388, 16.414], [1.731, 5.378, 10.648], [10.43, 6.374, 19.092], [2.432, 9.009, 19.013], [7.367, 6.096, 12.581], [10.383, 7.364, 16.299], [5.9, 8.216, 11.887], [4.649, 9.391, 15.495], [9.38, -0.45, 20.35], [8.496, 8.009, 16.51], [3.829, 8.908, 17.289], [1.984, 7.252, 13.594], [3.76, 8.958, 11.8], [5.355, 8.703, 18.84], [2.384, 4.202, 12.992], [2.489, 3.566, 20.07], [8.621, 5.358, 16.951], [1.863, 4.086, 17.939], [1.142, 5.891, 14.392], [9.298, -0.592, 15.892]]}, "run_times": ["melt and quench of 2 cells with the learned potential PET-MAD, 64 runs (170 atoms): 2,720 to 5,560 s each on 4 vCPUs (AMD EPYC, Intel Xeon).", "r²SCAN relaxation, 128 runs (170 atoms): 458 to 3,159 s each on 16 vCPUs (AMD EPYC, Intel Xeon).", "HSE06 single point, 4 runs (170 atoms): 828 to 1,350 s each on 16 vCPUs (AMD EPYC, Intel Xeon)."]}